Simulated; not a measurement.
{"formula": "GdY2Rh2PdTl3", "space_group": "Amm2", "property": "electric field gradients and quadrupole couplings", "method": {"name": "r²SCAN", "program": "our DFT code", "known_error": "In our tests on 74 crystals, none a known magnet or with a U, 83 quadrupole couplings lay typically 10% from the measured ones, but small ones can be far off, and in four salts with nearly degenerate d orbitals Fe's Mössbauer splittings were mostly 1.6 to 3 times too large."}, "notes": ["The gradients are for atoms at rest. Vzz is the tensor's principal value of largest size. A coupling is the size of eQVzz/h, for the isotope's tabulated quadrupole moment Q (Stone, IAEA, INDC(NDS)-0833, 2021). A site's number counts its element's sites in the structure's order.", "Spin–orbit coupling is left out, which can move the gradients at and beside Gd and Tl. In our tests it moved some heavy elements' by next to nothing, and Bi's in Bi₂Se₃ by over half.", "The gradient at Pd is what is left of large parts that cancel. In our repeats of gradients over 0.3 × 10²¹ V/m² that passed our other checks, our DFT code's and VASP's sizes differed by over a quarter at 3 of 36 sites of Pd and 12 of 55 of Pt.", "The gradient at Gd is less sure than the known error says: in our tests on three metals, Gd's was 0.4 to 1.6 times the measured one.", "We haven't compared a gradient at Tl1 and Tl2 with measurement, so the known error doesn't cover it.", "The gradients are those of the magnetic state, whose order, uneven filling of the orbitals or slight distortion can give a site a gradient or an asymmetry that the structure's symmetry forbids. Where it makes a site's atoms differ, the largest is given. An NQR line leaves out the hyperfine field of that order, which would split it.", "The remaining notes are on the crystal's structure and ground state.", "r²SCAN can choose the wrong magnetic order in a metal."], "caution": "Some of these results are doubtful; see the notes after them.", "values": {"sites": {"Gd": {"Vzz_1e21_V_per_m2": 4.68, "asymmetry": 0.64, "Vzz_axis": "along c (towards a neighbouring Pd)", "isotope": "155Gd", "quadrupole_coupling_size_MHz": 144, "highest_NQR_line_MHz": 76.5}, "Y": {"Vzz_1e21_V_per_m2": 3.29, "asymmetry": 0.14}, "Rh": {"Vzz_1e21_V_per_m2": 10.6, "asymmetry": 0.36}, "Pd": {"Vzz_1e21_V_per_m2": 3.04, "asymmetry": 0.45, "isotope": "105Pd", "quadrupole_coupling_size_MHz": 48.5, "highest_NQR_line_MHz": 14.0}, "Tl1": {"Vzz_1e21_V_per_m2": -12.1, "asymmetry": 0.74}, "Tl2": {"Vzz_1e21_V_per_m2": -8.2, "asymmetry": 1.0}}}, "structure": {"cell": {"a": 3.827, "b": 13.279, "c": 7.736}, "sites": [["Gd", "2a", 0, 0, 0], ["Y", "4d", 0, 0.203, 0.3878], ["Rh", "4e", 0.5, 0.1637, 0.0899], ["Pd", "2a", 0, 0, 0.5949], ["Tl", "2b", 0.5, 0, 0.3299], ["Tl", "4e", 0.5, 0.1352, 0.7222]], "relaxed_in": "r²SCAN", "starting_structure": "a calculated one from the Open Quantum Materials Database"}, "ground_state": {"method": "r²SCAN", "program": "our DFT code", "energy_above_hull_meV_per_atom": 0, "magnetic_order": "ferromagnetic", "kind_of_order_is_decided_in_this_method": false}, "notes_on_the_results": {"notes": ["At Y, Rh, Pd, Tl1 and Tl2, a coarser mesh of k-points may change the gradient by up to a quarter, or by 0.04 × 10²¹ V/m² where it is small.", "Where the asymmetry is near 1, Vzz's sign and axis say little.", "The remaining notes are on the crystal's structure and ground state.", "The magnetic order is undecided, since the lowest states are too close to rank with confidence."]}, "run_times": {"this_property": ["Our DFT code, r²SCAN single point with electric field gradients, 2 runs (9 atoms, spin-polarised): 3.9 min (2,048 k-points) and 6.3 min (1,056 k-points) on 16 vCPUs."]}}